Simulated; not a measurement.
{"property": "binding energies and charge levels of a defect pair", "host": "bulk 2H-WSe₂", "formula": "WSe2", "space_group": "P6_3/mmc", "defect": "O on a site of Se next to Ta on a site of W", "symbol": "O_Se–Ta_W", "method": "The defects' values and the gaps are calculated by DFT, and not measured. The main ones are the hybrid HSE06's, with r²SCAN's beside them where those were obtained. The program is the DFT code (and for some runs version 0.2.0), a plane-wave PAW code, at 420 eV, with one mean-value k-point in each supercell. In every functional the cell is held at the measured lattice, and the host's sites and the distances between them are r²SCAN's. At each charge r²SCAN relaxed many starts in the small cell (sites, bonds made or broken, spins and random moves), and the best of those in the main cell. HSE06 then relaxed the best few at the charges that might be stable, with further starts where a carrier might settle on one atom. Charged cells have Kumagai and Oba's correction (Phys. Rev. B 89, 195205), by our own code, with the static permittivity. Band edges are the perfect crystal's in the same functional, a hybrid's from a coarse mesh plus r²SCAN's change to a fine one, and they aren't shifted to the measured gap. As a check of the size, r²SCAN's lowest structures were relaxed again in the large cell. There is no spin–orbit coupling, dispersion term or vibrational energy. Each run's spin is collinear and fixed. Open shells with no net spin were tried only on dangling bonds in a covalent crystal, or where some moments had turned over by themselves. Holes on separate anions were mostly tried only with parallel spins, so their net spin is undecided.", "known_error": "Against 60 measured levels of pairs, most of them in Si and none a deep one in an oxide, this method's HSE06 missed by 0.09 eV on average and by at most 0.42, so close levels or spins may be in the wrong order, and 14 of the 60 came out metastable or at or beyond a band's edge. Against 18 measured binding energies HSE06 missed by 0.21 eV on average and by at most 0.74, nearly always binding too strongly. Other functionals' values weren't checked against measurements. Levels in wide-gap oxides and nitrides are probably less sure, since they move with the share of exact exchange. The large cell moved about 95% of r²SCAN's levels and bindings by 0.09 eV or less, though it tends to move a layered host's further. Searching 61 defects again, with three times the random moves, found a lower state in HSE06 for 5 of them, by 0.2 to 0.5 eV, and at 7 of 183 stable charges.", "definitions": "The two parts are nearest neighbours of their kinds of site, and an interstitial lies beside its partner or on an atom beside it. A binding energy is the separate parts' energy less the pair's, so it's positive where they attract. At a fixed charge the parts share it in the cheapest way that their counted states allow, which may leave a hole (h⁺) or an electron (e⁻) to the crystal. At a given Fermi level each has its own stable charge, and electrons come and go at that level. A neutral defect is the lowest of its neutral state and its charged ones with their carriers given to the crystal, at the band's edge or self-trapped. Each charge has the lowest sites, shape and spin that were found for it, so a level may join states on unlike sites. Levels are thermodynamic. Stable charges, structures and unlabelled values are HSE06's. A level at or just beyond an edge is of a localised state, and may lie inside the real gap, above all where HSE06's is too narrow. Another functional's values are for the same charges, from its own valence band, and may lie outside its own gap. They're left out where no such state was obtained in it, or its lowest isn't counted. A state isn't counted if a carrier has over 30% of its weight spread on the far half of the atoms, so shallow, hydrogen-like levels are missing, and such a donor or acceptor shows as charged across the gap. Nor is one in which the host breaks down at an extreme charge, by joining its anions with more holes than the parts bring or by further atoms leaving their sites, though most that have a milder charge's shape do count, as do most pairs with v_O at +2. Such states weren't searched in full. A state's energy is its cell's less the perfect cell's, with its electrons exchanged at the valence band's top and no reservoir for its atoms. Its nearest atoms are in Å from its middle. An atom's moment is the spin in its share of the cell, which can be a neighbour's dangling bond's. A small v is a vacancy.", "notes_with_values_in_HSE06_unless_they_name_another_method": ["Some of these results are doubtful; see the notes after them."], "band_gap_eV": {"HSE06": 1.45, "r2SCAN": 1.1}, "binding_energies": {"at_fixed_charge": [{"reaction": "O_Se(0) + Ta_W(-1) + h⁺ → O_Se–Ta_W(0)", "binding_eV": {"HSE06": 0.4}}, {"reaction": "O_Se(0) + Ta_W(-1) → O_Se–Ta_W(-1)", "binding_eV": {"HSE06": 0.25, "r2SCAN": 0.24, "r2SCAN_in_the_large_cell": 0.23}}], "by_fermi_level_in_HSE06": [{"fermi_level": "the valence band's top", "reaction": "O_Se(0) + Ta_W(-1) → O_Se–Ta_W(0) + e⁻", "binding_eV": {"HSE06": 0.4}}, {"fermi_level": "mid-gap", "reaction": "O_Se(0) + Ta_W(-1) → O_Se–Ta_W(-1)", "binding_eV": {"HSE06": 0.25}}, {"fermi_level": "the conduction band's bottom", "reaction": "O_Se(0) + Ta_W(-1) → O_Se–Ta_W(-1)", "binding_eV": {"HSE06": 0.25}}], "between_neutral_defects_in_HSE06": {"binding_eV": {"HSE06": 0.4}, "with_their_carriers_in_the_crystal": ["Ta_W(-1)"]}}, "stable_charges_in_HSE06": [0, -1], "charge_transition_levels": [{"transition": "(0/-1)", "above_valence_band_eV": {"HSE06": 0.15}, "below_conduction_band_in_HSE06_eV": 1.3}], "parts_alone": {"O_Se": {"stable_charges_in_HSE06": [0], "charge_transition_levels": []}, "Ta_W": {"stable_charges_in_HSE06": [-1], "charge_transition_levels": []}}, "states": [{"method": "HSE06", "charge": 0, "stable_for_fermi_levels_eV": [0.0, 0.15], "net_spin_μB": 1, "structure": "One Ta lies on a 6-fold site of W, with 1 O at 2.06 Å, 5 Se at 2.56 to 2.57 Å and 4 W at 3.10 to 3.29 Å. One O lies 0.70 Å from a 3-fold site of Se, with 1 Ta at 2.06 Å and 2 W at 2.06 Å. Those two atoms are 2.06 Å apart. Its largest moments, in μB, are 0.10 on W and 0.10 on W.", "energy_eV": {"HSE06": 5356.341}, "of_which_Kumagai_Oba_correction_eV": 0, "nearest_atoms": ["Ta -0.78 -0.45 -0.50", "O 0.78 0.45 0.50", "W 2.32 -0.45 -0.53", "W 0.77 2.23 -0.53", "Se -2.55 0.43 -2.13", "Se -0.90 -2.42 -2.13", "Se 0.78 0.45 -2.33", "Se -2.50 0.44 1.19", "Se -0.87 -2.39 1.19", "Se 3.96 0.43 1.17", "Se 2.36 3.22 1.17", "Se 2.36 -2.34 1.17", "Se -0.84 3.21 1.17", "W 0.76 -3.35 -0.47", "W -2.53 2.33 -0.47", "W -2.53 -3.36 -0.46", "W -4.18 -0.51 -0.45"]}, {"method": "HSE06", "charge": -1, "stable_for_fermi_levels_eV": [0.15, 1.45], "net_spin_μB": 0, "structure": "One Ta lies on a 6-fold site of W, with 1 O at 2.07 Å, 5 Se at 2.56 to 2.57 Å and 4 W at 3.10 to 3.28 Å. One O lies 0.69 Å from a 3-fold site of Se, with 2 W at 2.06 Å and 1 Ta at 2.07 Å. Those two atoms are 2.07 Å apart.", "energy_eV": {"HSE06": 5356.488}, "of_which_Kumagai_Oba_correction_eV": 0.228, "nearest_atoms": ["Ta -0.78 -0.45 -0.51", "O 0.78 0.45 0.51", "W 0.77 2.23 -0.53", "W 2.32 -0.45 -0.53", "Se -0.89 -2.42 -2.14", "Se -2.54 0.43 -2.14", "Se 0.78 0.45 -2.33", "Se -2.49 0.44 1.19", "Se -0.86 -2.38 1.19", "Se 2.36 3.22 1.17", "Se 3.97 0.43 1.17", "Se 2.36 -2.33 1.17", "Se -0.84 3.22 1.17", "W 0.76 -3.35 -0.48", "W -2.52 2.33 -0.48", "W -2.53 -3.35 -0.46", "W -4.17 -0.52 -0.46"]}], "search": {"charges_tried": [-3, -2, -1, 0, 1], "r2SCAN_relaxations_in_the_small_cell": 174, "r2SCAN_relaxations_in_the_main_cell": 5, "HSE06_relaxations": 2}, "host_crystal": {"lattice": "measured (Schutte et al., Journal of Solid State Chemistry, 1987, doi:10.1016/0022-4596(87)90057-0), with the atoms relaxed in r²SCAN", "primitive_cell_Å": ["3.2820 0.0000 0.0000", "-1.6410 2.8423 0.0000", "0.0000 0.0000 12.9600"], "atoms_Å": ["W 0.0000 1.8949 3.2400", "W 1.6410 0.9474 9.7200", "Se 0.0000 1.8949 8.0526", "Se 1.6410 0.9474 4.9074", "Se 1.6410 0.9474 1.5726", "Se 0.0000 1.8949 11.3874"], "static_permittivity_in_r2SCAN_xx_yy_zz": [14.7, 14.7, 6.8], "supercells": {"small": {"atoms": 72, "nearest_image_Å": 11.4}, "main": {"atoms": 120, "nearest_image_Å": 13.1, "matrix": [[0, -4, 0], [1, 0, 1], [-5, -3, 0]], "k_point": [0.23, 0.27, 0.25]}, "large": {"atoms": 240, "nearest_image_Å": 18.3}}}, "notes_on_the_results": {"notes_with_values_in_HSE06_unless_they_name_another_method": ["Ta_W(0) has a state whose carrier is too diffuse for this cell (31% of it is on the far half of the atoms), which isn't counted. As the cell gives it, it would be stable by up to 0.09 eV, so a level near that band may be missing."]}, "run_times": ["search of many r²SCAN relaxations, four at a time, in the small cell, 8 runs (72 atoms): 1,331 to 3,222 s each on 16 vCPUs (AMD EPYC, Intel Xeon).", "r²SCAN relaxation, in the main cell, 12 runs: 88 to 243 s each on 8 vCPUs (AMD EPYC, Intel Xeon).", "HSE06 band edges, in the primitive cell (6 atoms): 15 s on 32 vCPUs (AMD EPYC).", "r²SCAN band edges, in the primitive cell, 2 runs (6 atoms): 6 to 10 s each on 32 vCPUs (AMD EPYC).", "HSE06 relaxation, in the main cell, 3 runs: 8 to 17 s each on one H100.", "r²SCAN relaxation, in the large cell, 3 runs: 6 to 12 s each on one H100."]}